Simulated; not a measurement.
{"formula": "Sc2Co3Ga9", "space_group": "C2/c", "property": "Bader charges", "method": {"name": "r²SCAN, with Bader's analysis of the density", "program": "our DFT code", "known_error": "In our tests on over 100 crystals, our DFT code's and VASP's mean charges of an element differed by 0.01 e in the median, and by about 0.3 e at most, in perchlorates, where our DFT code's match a calculation with all the electrons."}, "notes": ["Sites are numbered by element in the order of the structure's list, and are given only where an element's atoms differ by 0.05 e or more.", "A Bader charge is not an oxidation state: in a salt it's usually smaller, and in an alloy it also counts how the atoms share the space.", "Our own script averages the atoms' charges, and gives any maximum of the density on a bond between two like atoms of a non-metal or metalloid to those atoms.", "Electrons between the atoms, as in an electride, count as an atom's unless the density has a maximum there."], "values": {"mean_charges_e": {"Sc": 1.5, "Co": -0.6, "Ga": -0.13}, "charges_of_unlike_sites_e": {"Ga1": -0.17, "Ga2": -0.14, "Ga3": -0.03, "Ga4": -0.18, "Ga5": -0.16}, "mean_basin_volumes_Å3": {"Sc": 11.3, "Co": 14.0, "Ga": 15.5}}, "structure": {"cell": {"a": 12.433, "b": 7.169, "c": 10.041, "beta": 114.36}, "sites": [["Sc", "8f", 0.1678, 0.0834, 0.2505], ["Co", "4c", 0.25, 0.25, 0], ["Co", "8f", 0.0856, 0.2436, 0.5004], ["Ga", "4e", 0, 0.3628, 0.25], ["Ga", "8f", 0.059, 0.0805, 0.9266], ["Ga", "8f", 0.1057, 0.4151, 0.0644], ["Ga", "8f", 0.1093, 0.3081, 0.7491], ["Ga", "8f", 0.2265, 0.4154, 0.4262]], "relaxed_in": "r²SCAN", "starting_structure": "a calculated one from the Alexandria database"}, "ground_state": {"method": "r²SCAN", "program": "our DFT code", "energy_above_hull_meV_per_atom": 0, "magnetic_order": "none"}, "run_times": {"this_property": ["Our DFT code, r²SCAN single point with Bader charges (28 atoms, 240 k-points): 86 s on 16 vCPUs (Intel Xeon)."]}}